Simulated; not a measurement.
{"formula": "RhTe2", "space_group": "P-3m1", "property": "orbital make-up of the electronic states", "method": {"name": "r²SCAN+rVV10, with Löwdin's projections of the states", "program": "our DFT code", "known_error": "In our tests on 61 crystals, our DFT code and VASP agreed within 0.05 eV on a centre and 1 point on a share nine times in ten, but another choice of orbitals often changes a share by 10 to 60% of itself, and typically moves a centre by 0.1 eV, or by 0.3 for an early metal's d and 0.7 for a metal's p."}, "notes": ["Our DFT code projects the states on free atoms' orbitals, made orthogonal by Löwdin's method, and our own script averages over energy, so counts and shares are approximate.", "A shell's centre is the mean energy of the middle 80% of its filled states, over all its element's atoms, and its marks are the means around their 10% and 90% points. Its count includes its share of the bonds, so a formally empty shell has one too.", "Energies are from the Fermi level, and states are counted down to −12 eV, or −17 for Te 5s and Te 5p. A shell may have gaps between its marks, so its centre is a mean and needn't be a level. Weight in a distant band can pull a mark far out, and the centre too.", "Densities of states are of both spins, and are converged to about 5%, except beside narrow peaks and in dips. Those at the Fermi level are averaged over about 0.1 eV, so beside a steep edge they take in its tail.", "The rest of the states lies in shells that aren't named, such as most elements' outer s, or in no orbital, as between the atoms. Most metals' empty p shells aren't projected on, so their neighbours' counts and shares take in part of that weight.", "These states are calculated without spin–orbit coupling, which would split Te 5p.", "The remaining notes are on the crystal's structure and ground state.", "A real form can lie above another if it is made at high pressure or temperature. DFT can also misrank two forms, as r²SCAN puts rutile above anatase, and hcp Co above bcc."], "structure": {"cell": {"a": 3.922, "c": 5.405}, "sites": [["Rh", "1a", 0, 0, 0], ["Te", "2d", "1/3", "2/3", 0.254]], "relaxed_in": "r²SCAN+rVV10", "starting_structure": "a calculated one from the Materials Project"}, "values": {"filled_shells": {"Rh 4d": {"electrons_per_atom": 8.4, "centre_eV": -2.6, "lower_mark_eV": -4.8, "upper_mark_eV": -1.0}, "Te 5s": {"electrons_per_atom": 1.8, "centre_eV": -11.49, "lower_mark_eV": -12.6, "upper_mark_eV": -7.3}, "Te 5p": {"electrons_per_atom": 4.0, "centre_eV": -3.25, "lower_mark_eV": -5.5, "upper_mark_eV": -0.6}}, "states_at_the_fermi_level_per_eV_per_atom": 0.53, "mean_states_per_eV_per_atom_in_ranges_from_the_fermi_level": {"−1.5 to 0 eV": 0.86, "−0.3 to 0 eV": 0.59, "0 to 0.3 eV": 0.44, "0 to 1.5 eV": 0.32}, "shares_at_the_fermi_level_percent": {"Te 5p": 72, "Rh 4d": 23, "Te 5s": 2, "the rest": 3}, "states_at_the_fermi_level_per_eV_per_atom_of_its_element": {"Rh 4d": 0.36, "Te 5s": 0.015, "Te 5p": 0.57}}, "ground_state": {"method": "r²SCAN+rVV10", "program": "our DFT code", "energy_above_hull_meV_per_atom": 38, "magnetic_order": "none"}, "notes_on_the_results": {"notes": ["Within 1.5 eV of the Fermi level the density of states, per eV and atom and averaged over about 0.1 eV, is highest (1.34) at −1.40 eV. Within 1.5 eV of the Fermi level it is lowest (0.17) at +0.75 eV.", "The remaining notes are on the crystal's structure and ground state.", "The crystal lies 38 meV per atom above another structure of this formula, one built by analogy with a form of IrTe₂, in space group C2/m."]}, "run_times": {"this_property": ["Our DFT code, r²SCAN+rVV10 single point with density of states (3 atoms, 847 k-points, 4,332-point k-mesh for the density of states): 16 s on 4 vCPUs (AMD EPYC)."]}}